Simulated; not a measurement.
{"formula": "Rh4CuIn3", "space_group": "P4/mmm", "property": "electric field gradients and quadrupole couplings", "method": {"name": "r²SCAN", "program": "dft", "known_error": "In our tests on 74 crystals, 83 quadrupole couplings of various elements lay typically 10% from the measured ones, and within 25% four times in five, though small ones can be far off."}, "notes": ["Spin–orbit coupling is left out, which can move the gradients at and beside In. In our tests it moved some heavy elements' by next to nothing, and Bi's in Bi₂Se₃ by over half."], "caution": "Some of these results are doubtful; see the notes after them.", "values": {"sites": null}, "structure": {"cell": {"a": 4.45, "c": 6.267}, "sites": [["Rh", "4i", 0, 0.5, 0.2437], ["Cu", "1a", 0, 0, 0], ["In", "1b", 0, 0, 0.5], ["In", "1c", 0.5, 0.5, 0], ["In", "1d", 0.5, 0.5, 0.5]], "relaxed_in": "r²SCAN", "starting_structure": "a calculated one from the Alexandria database"}, "ground_state": {"method": "r²SCAN", "program": "dft", "energy_above_hull_meV_per_atom": 11, "magnetic_order": "none"}, "notes_on_the_results": {"notes": ["The gradients are for atoms at rest. Vzz is the tensor's principal value of largest size, in 10²¹ V/m², and η its asymmetry. C_Q is the size of eQVzz/h, for ⁶³Cu, which has spin 3/2 and Q = −220 mb (Stone, IAEA, INDC(NDS)-0833, 2021). A site's number counts its element's sites in the structure's order. None is given as a value, since a gradient at Cu didn't settle.", "The gradient at Cu didn't settle, since its Vzz of about −0.09 changes by 0.05 on a coarser mesh of k-points.", "Vzz at other sites: Rh −1.69 (with η = 0.82, so of unsure sign), In1 −2.06, In2 +1.93, In3 +0.25.", "At another element's site that isn't called unsure, a coarser mesh of k-points may change the gradient by up to a quarter, or by 0.04 × 10²¹ V/m² where it is small."]}, "run_times": {"this_property": ["r²SCAN single point with electric field gradients (8 atoms, 3,042 k-points): 17 s on 16 vCPUs (AMD EPYC).", "r²SCAN single point with electric field gradients (8 atoms, 1,372 k-points): 29 s on 4 vCPUs (AMD EPYC).", "Together these used 6.5 vCPU-minutes."]}}